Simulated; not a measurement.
{"formula": "CdTcF6", "space_group": "R-3", "property": "magnetic ground state among collinear orders", "method": {"name": "r²SCAN", "program": "dft", "known_error": "On insulators without a U in our tests, it told rightly whether a magnet has a net moment or is an antiferromagnet in 124 of 135, missed measured ordered moments by 0.4 μB on average, and gave an order to 9 of 22 that really have none. Its competing phases and elements may have used any of our builds. Put on one zero, their energies agreed within 0.13 meV per atom in nine of ten, but about one magnetic run in fifty ended in another state."}, "notes": ["The moments are spins alone, and a site's is that within a sphere whose radius is about 0.4 of its atom's shortest bond. That holds only a third to three quarters of a 4d or 5d ion's spin."], "caution": "Some of these results are doubtful; see the notes after them.", "values": {"magnetic_order": "ferromagnetic", "kind_of_order_is_decided_in_this_method": false, "net_moment_μB_per_formula_unit": 3.0, "magnetisation_T": 0.3, "site_moments_μB": {"Tc": 1.74, "F": 0.06}, "list_of_orders": [{"order": "spins opposed in 2/3 of the Tc–Tc pairs at 5.21 Å and 1/3 at 5.75 Å", "energy_meV_per_magnetic_atom": -0.3}, {"order": "spins opposed in 2/3 of the Tc–Tc pairs at 5.21 Å and 2/3 at 5.75 Å", "energy_meV_per_magnetic_atom": -0.2}, {"order": "parallel spins", "energy_meV_per_magnetic_atom": 0}, {"order": "spins opposed in none of the Tc–Tc pairs at 5.21 Å and all at 5.75 Å", "energy_meV_per_magnetic_atom": 0.1}]}, "structure": {"cell": {"a": 5.211, "c": 14.716}, "sites": [["Cd", "3a", 0, 0, 0], ["Tc", "3b", 0, 0, 0.5], ["F", "18f", 0.0077, 0.306, 0.5772]], "relaxed_in": "r²SCAN", "starting_structure": "a calculated one from the Alexandria database"}, "ground_state": {"method": "r²SCAN", "program": "dft", "energy_above_hull_meV_per_atom": 0}, "notes_on_the_results": {"notes": ["By their coarse meshes of k-points, the list's energies can be several meV off.", "The lowest orders that were compared lie within 1 meV per magnetic atom of each other, so in this method the crystal would order only below about 10 K, if at all, unless other pairs of spins couple more strongly.", "The magnetic order is undecided, since the lowest states are too close to rank with confidence. One of them has opposed spins and no net moment, and the values are for another.", "No state is clearly lower than this one, of those found from five collinear starts. The list's distances and energies, per Tc, are from rougher runs with fewer k-points, on the structure relaxed from parallel spins. With the full k-points, and relaxed only where that promised a gain, the best other state lies 0.3 meV per Tc lower. That is so slight that parallel spins are shown by convention. The gap depends on the order: in r²SCAN and on the same k-points, another state, with opposed spins and no net moment, has a gap that is 0.12 eV wider. In the rougher runs, an opposed order at +0.1 meV per Tc has a gap in r²SCAN that is 0.17 eV wider than parallel spins'. The list leaves out the state without moments, which lies at +2118.", "Without a U, the gap in r²SCAN of a compound with moments on an open d shell can be several times too narrow."]}}